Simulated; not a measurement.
{"formula": "Rb2UO4", "space_group": "I4/mmm", "property": "infrared spectrum", "method": {"name": "r²SCAN, from the harmonic vibrations at Γ and the Born charges", "program": "dft", "known_error": "In our tests of r²SCAN on 200 measured infrared and Raman lines of 41 crystals, half of the frequencies were within 1.6% and nine in ten within 7%, soft ones worst, but no intensity was compared with a measurement."}, "notes": ["By symmetry, the optical modes are 2A1g + 2Eg, seen in Raman spectra alone; 3A2u + 4Eu, seen in infrared spectra alone; and B2u, seen in neither.", "Only a few kinds of bond are examined in naming a mode's motion, so it may also stretch others.", "The lines are at their harmonic, transverse frequencies. Stability away from Γ wasn't calculated. Intensities are areas, averaged over directions and for a mole of the formula as it's written. A relative one has the largest as 100, and is null where symmetry forbids the line. Brackets give the direction of the field that is absorbed. Only the main shares of the kinetic energy are given.", "In our test on UO₂F₂, two programs' U–O stretches differed by 5 to 7%.", "The values leave out spin–orbit coupling.", "The remaining notes are on the crystal's structure and ground state.", "Where empty 5f levels set the gap, that in r²SCAN can be far narrower than a hybrid functional's, and we haven't tested it against measurement.", "With spin–orbit coupling a gap in r²SCAN is usually too narrow, so it needn't be nearer the real one than the gap without."], "caution": "The crystal's structure or ground state is in some doubt; see the notes after the results.", "values": {"infrared_active_lines": 7, "strongest_line_cm-1": 424, "its_intensity_km_per_mol": 3989, "total_intensity_km_per_mol": 6568, "highest_polar_longitudinal_frequency_cm-1": 766, "lines": [{"frequency_cm-1": 78, "symmetry": "Eg", "relative_intensity": null, "raman_active": true, "kinetic_energy": "Rb 100%"}, {"frequency_cm-1": 90, "symmetry": "Eu (⊥ c)", "relative_intensity": 2, "raman_active": false, "kinetic_energy": "Rb 64%, U 29%"}, {"frequency_cm-1": 108, "symmetry": "A2u (∥ c)", "relative_intensity": 2, "raman_active": false, "kinetic_energy": "Rb 64%, U 28%"}, {"frequency_cm-1": 109, "symmetry": "A1g", "relative_intensity": null, "raman_active": true, "kinetic_energy": "Rb 100%"}, {"frequency_cm-1": 209, "symmetry": "Eu (⊥ c)", "relative_intensity": 0, "raman_active": false, "kinetic_energy": "O 100%"}, {"frequency_cm-1": 220, "symmetry": "Eg", "relative_intensity": null, "raman_active": true, "kinetic_energy": "O 100%"}, {"frequency_cm-1": 251, "symmetry": "Eu (⊥ c)", "relative_intensity": 30, "raman_active": false, "kinetic_energy": "O 82%, U 18%"}, {"frequency_cm-1": 253, "symmetry": "B2u", "relative_intensity": null, "raman_active": false, "kinetic_energy": "O 100%"}, {"frequency_cm-1": 303, "symmetry": "A2u (∥ c)", "relative_intensity": 0, "raman_active": false, "kinetic_energy": "O 92%"}, {"frequency_cm-1": 424, "symmetry": "Eu (⊥ c)", "relative_intensity": 100, "raman_active": false, "kinetic_energy": "O 97%", "motion": "stretches U–O"}, {"frequency_cm-1": 657, "symmetry": "A2u (∥ c)", "relative_intensity": 30, "raman_active": false, "kinetic_energy": "O 86%", "motion": "stretches U–O"}, {"frequency_cm-1": 674, "symmetry": "A1g", "relative_intensity": null, "raman_active": true, "kinetic_energy": "O 100%", "motion": "stretches U–O"}]}, "structure": {"cell": {"a": 4.363, "c": 13.939}, "sites": [["Rb", "4e", 0, 0, 0.3468], ["U", "2a", 0, 0, 0], ["O", "4c", 0, 0.5, 0], ["O", "4e", 0, 0, 0.1384]], "relaxed_in": "r²SCAN", "starting_structure": "a calculated one from the Materials Project"}, "ground_state": {"method": "r²SCAN", "program": "dft", "energy_above_hull_meV_per_atom": 0, "magnetic_order": "none"}, "notes_on_the_results": {"notes": ["The Born charges, as means over directions and each element's atoms, are 1.24 for Rb, 6.22 for U and −2.17 for O. A line's dipole needn't follow from the mean Born charges, since their principal values run from 4.76 to 6.95 for U and from −5.99 to −0.74 for O.", "The remaining notes are on the crystal's structure and ground state.", "Learned potentials relaxed some other structures of this formula and put them higher, and DFT didn't calculate them, so one may still be lower."]}, "run_times": {"this_property": ["r²SCAN DFPT Γ-point phonons, permittivity and Born charges with their ground state (7 atoms, 147 k-points, 256-point k-mesh for the field's response in a reduced basis, 448-point k-mesh for the sum of the electric susceptibility): 2.5 min on 16 vCPUs (AMD EPYC)."]}}